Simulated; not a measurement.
{"material": "amorphous Sn₄₄In₂₉Zn₁₇W₁₀ oxide", "family": "amorphous oxide semiconductors", "design": {"base": "Sn", "second": "In", "second_percent": 29, "third": "Zn", "third_percent": 17, "fourth": "W", "fourth_percent": 10}, "nominal_atomic_percent": {"In": 10.41, "O": 64.09, "Sn": 15.8, "W": 3.59, "Zn": 6.1}, "method": "One cell of this glass, which learned potentials quenched from the melt and DFT then relaxed. One cell's values scatter about the glass's. Springs kept the hot anions from pairing. So fast a quench leaves more disorder than a real glass has, and the composition may really crystallise or unmix. VASP then calculated the cells in r²SCAN+rVV10 at one k-point, without spin. A cell counts as relaxed if no force is over 0.15 eV/Å. A learned potential proposes how the ions follow a strain or a field, and directions in which it slides are pinned. That can leave one cell's modulus a fifth too high. The moduli are Voigt's averages, an upper bound. Neighbours are counted within 1.32 times the cation's usual distance to its three nearest anions, and their means are over the cations. The mean bond length averages each kind of bond's median. The formation energy is from the elements' crystals and molecules, whose runs had their own cutoff and k-meshes, with no correction. The electrons' responses are plain r²SCAN's. ε∞ is from our DFT code, by perturbation theory on a 3×3×3 mesh, with the cells as VASP had relaxed them. The ions' part of κ is VASP's, with Born charges from a finite field at one k-point. The spectrum is VASP's, of independent electrons on a 3×3×3 mesh, with the empty bands raised by HSE06's shift. Tauc's line is fitted where α is 30,000 to 200,000 per cm, and no gap is given where it ends well below the cells' lowest transitions. The index is at 633 nm, from our DFT code's ε∞, with that spectrum's dispersion.", "check_against_measurements": {"summary": "Against measurements on dense films and bulk glasses of oxides and oxynitrides, this method's mean error, and its root-mean-square error in a change, were: density 1% low and 5% (45 cases); Young's modulus 18% low and 21% (29 cases); index 1% high and 3% (34 cases); dielectric constant κ 3% low and 37% (76 cases); Tauc gap 13% low and 23% (31 cases, and 1 with no value). Over amorphous materials of all sorts, they were 1% high and 2% for 50 bond lengths, and 1% high and 13% for 53 coordination numbers. No formation energy or thermal conductivity was compared. Those cases had ε∞ from VASP's finite field at one k-point, so the index and κ with our DFT code's ε∞ haven't been compared with measurements.", "properties": {"density": {"bar": "met", "least_change_taken_as_resolved": "12%"}, "Young's modulus": {"bar": "missed, with an error in a change of 21% (23% among films), against a bar of 11% and 64% for predicting no change", "least_change_taken_as_resolved": "26%"}, "refractive index": {"bar": "missed, with an error in a change of 4.1% among films, against a bar of 3.5% and 19% for predicting no change", "least_change_taken_as_resolved": "7%"}, "dielectric constant κ": {"bar": "missed, with an error in a change of 37% (45% among films), against a bar of 15% and 90% for predicting no change", "least_change_taken_as_resolved": "57%"}, "mean bond length": {"bar": "missed, with an error in a change of 2.7% among films, against a bar of 2% and 22% for predicting no change", "least_change_taken_as_resolved": "4%"}, "mean coordination number": {"bar": "missed, with an error in a change of 13% (15% among films), against a bar of 10% and 69% for predicting no change", "least_change_taken_as_resolved": "17%"}}}, "atoms_in_the_cell": {"In": 10, "O": 65, "Sn": 16, "W": 4, "Zn": 6}, "density_g_per_cm3": 6.581, "youngs_modulus_gpa": 102.075, "mean_coordination": 5.417, "mean_bond_length_angstrom": 2.053, "formation_energy_ev_per_atom": -1.806, "static_dielectric_constant": 13.438, "refractive_index": 2.126, "tauc_gap_ev": 2.769, "bulk_modulus_gpa": 76.6, "shear_modulus_gpa": 39.938, "electronic_dielectric_constant": 4.288, "hse06_gap_between_levels_at_gamma_ev": 2.246, "failures": [], "structure_from_the_learned_potential": {"cubic_cell_side_angstrom": 11.022, "positions_angstrom": {"In": [[1.043, 4.964, 2.618], [6.064, 5.583, 8.474], [6.092, 7.418, 0.972], [8.866, 6.969, 10.015], [2.676, 2.619, 6.99], [6.362, 1.595, 7.867], [2.66, 2.423, 3.715], [8.194, 6.34, 6.118], [10.581, 4.091, 8.403], [3.412, 10.549, 8.681]], "O": [[1.734, 9.028, 4.44], [6.237, 2.463, 9.864], [10.546, 7.904, 3.331], [4.176, 7.474, 5.276], [6.907, 10.669, 6.361], [1.288, 10.017, 10.96], [6.272, 5.127, 6.514], [7.582, 0.596, 0.266], [4.666, 2.014, 4.374], [9.944, 7.758, 0.633], [0.468, 2.686, 3.582], [7.841, 6.572, 8.267], [5.873, 4.509, 3.856], [10.143, 2.126, 9.087], [7.996, 0.442, 8.645], [4.713, 2.73, 7.348], [7.578, 3.745, 1.373], [9.806, 1.418, 6.248], [0.58, 4.389, 0.598], [9.865, 2.263, 0.872], [6.017, 8.653, 7.819], [2.51, 8.635, 9.03], [6.85, 7.834, 5.292], [3.874, 10.099, 6.722], [10.021, 7.448, 5.927], [0.899, 0.109, 2.401], [2.923, 9.24, 1.822], [5.52, 10.94, 9.013], [9.96, 5.218, 2.277], [2.015, 1.026, 8.281], [2.516, 6.354, 10.784], [1.562, 3.778, 9.338], [3.635, 0.099, 10.796], [7.125, 0.485, 3.454], [7.563, 8.49, 2.28], [5.41, 2.019, 1.427], [7.66, 8.985, 10.018], [0.605, 10.11, 6.83], [5.665, 5.504, 10.518], [4.669, 9.85, 4.082], [2.081, 6.625, 3.398], [7.83, 6.311, 0.802], [3.285, 0.838, 2.421], [7.052, 2.362, 6.027], [4.006, 6.251, 8.234], [8.894, 9.092, 7.554], [2.138, 1.327, 5.399], [9.579, 10.934, 3.891], [9.343, 4.847, 9.867], [10.762, 7.536, 9.15], [0.352, 5.042, 4.626], [8.115, 6.01, 3.901], [8.933, 2.622, 3.956], [5.742, 10.372, 1.466], [9.683, 10.768, 1.25], [4.913, 7.139, 2.594], [2.582, 3.725, 2.034], [4.819, 8.101, 10.507], [1.501, 7.101, 6.632], [3.845, 3.508, 10.768], [1.654, 1.695, 0.315], [0.621, 3.027, 6.922], [3.345, 4.249, 5.651], [9.419, 4.539, 6.643], [10.414, 10.555, 9.327]], "Sn": [[10.975, 8.341, 7.415], [5.144, 0.575, 3.075], [10.408, 3.362, 5.308], [5.361, 3.571, 5.535], [5.82, 3.706, 0.373], [3.435, 8.173, 3.497], [8.162, 0.871, 5.19], [5.436, 9.106, 5.877], [9.348, 0.824, 10.412], [10.292, 1.359, 2.637], [7.805, 10.377, 1.886], [5.605, 0.703, 10.896], [0.044, 0.817, 7.78], [9.428, 4.215, 0.683], [0.645, 7.041, 4.798], [9.034, 7.059, 2.347]], "W": [[2.311, 10.779, 1.138], [7.444, 9.657, 8.368], [2.073, 3.385, 0.021], [3.465, 7.27, 9.675]], "Zn": [[3.222, 6.111, 6.305], [2.3, 10.466, 5.648], [7.696, 4.127, 3.34], [10.876, 8.942, 10.552], [6.011, 6.477, 4.129], [0.094, 9.706, 3.522]]}}, "structure_relaxed_by_dft": {"cubic_cell_side_angstrom": 10.958, "positions_angstrom": {"In": [[0.927, 5.052, 2.601], [5.981, 5.367, 8.319], [6.08, 7.932, 1.088], [8.677, 6.801, 10.041], [2.73, 2.653, 6.992], [6.345, 1.587, 7.818], [2.749, 2.58, 3.75], [8.162, 6.459, 6.151], [10.522, 4.079, 8.43], [3.376, 10.405, 8.636]], "O": [[1.711, 9.028, 4.323], [6.238, 2.399, 9.803], [10.439, 7.814, 3.333], [4.145, 7.45, 5.226], [6.816, 10.691, 6.365], [1.233, 9.924, 10.886], [6.206, 5.223, 6.317], [7.691, 0.718, 0.395], [4.711, 1.989, 4.366], [10.044, 7.121, 0.728], [0.572, 2.835, 3.678], [7.701, 6.501, 8.25], [5.813, 4.478, 3.695], [10.145, 2.051, 9.051], [7.939, 0.37, 8.696], [4.777, 2.894, 7.347], [7.544, 3.682, 1.329], [9.785, 1.391, 6.074], [0.504, 4.359, 0.603], [9.886, 2.041, 0.913], [5.857, 8.556, 7.768], [2.457, 8.491, 9.009], [6.83, 7.891, 5.229], [3.843, 10.092, 6.662], [9.973, 7.561, 6.02], [0.807, 0.163, 2.289], [2.924, 9.262, 1.776], [5.512, 10.823, 8.955], [9.722, 4.929, 2.376], [2.091, 1.048, 8.246], [2.522, 6.127, 10.75], [1.564, 3.836, 9.275], [3.667, 0.127, 10.717], [7.044, 0.502, 3.448], [7.688, 8.552, 2.451], [5.394, 1.948, 1.417], [7.461, 8.864, 10.08], [0.624, 10.101, 6.603], [5.599, 5.366, 10.304], [4.607, 9.82, 4.025], [2.041, 6.606, 3.415], [7.525, 6.435, 0.89], [3.196, 0.878, 2.437], [7.068, 2.445, 6.019], [3.941, 6.136, 8.153], [8.69, 8.991, 7.594], [2.175, 1.394, 5.378], [9.449, 10.878, 3.542], [9.131, 4.685, 9.829], [10.556, 7.509, 9.195], [0.266, 5.151, 4.647], [8.058, 5.968, 4.005], [8.921, 2.631, 3.942], [5.828, 10.198, 1.396], [9.657, 10.121, 0.739], [4.9, 7.178, 2.568], [2.521, 3.81, 1.994], [4.737, 8.007, 10.453], [1.51, 7.144, 6.675], [3.853, 3.403, 10.727], [1.662, 1.723, 0.277], [0.624, 3.009, 6.904], [3.319, 4.209, 5.521], [9.347, 4.572, 6.706], [10.516, 10.403, 8.941]], "Sn": [[10.861, 8.511, 7.566], [5.091, 0.562, 3.007], [10.325, 3.476, 5.336], [5.383, 3.598, 5.433], [5.807, 3.685, 0.354], [3.389, 8.133, 3.438], [8.058, 0.917, 5.149], [5.376, 9.082, 5.819], [9.407, 0.581, 10.232], [10.378, 1.545, 2.761], [8.015, 10.395, 1.949], [5.715, 0.661, 10.832], [0.151, 0.881, 7.597], [9.42, 3.995, 0.665], [0.628, 7.133, 4.877], [8.904, 6.9, 2.394]], "W": [[2.301, 10.789, 1.045], [7.247, 9.541, 8.421], [2.089, 3.433, 0.035], [3.436, 7.107, 9.637]], "Zn": [[3.162, 6.104, 6.252], [2.314, 10.457, 5.518], [7.682, 4.138, 3.273], [10.824, 8.623, 10.85], [5.961, 6.457, 4.112], [0.107, 9.591, 3.26]]}}, "run_times": ["r²SCAN response to a field in our DFT code, 4 runs (97 to 102 atoms): 30 to 36 s each on one H100."]}